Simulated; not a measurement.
{"material": "amorphous SiO₂/largely crystalline HfO₂ with an oxide layer of 75% Al and 25% Te", "family": "dipole layers between amorphous silica and largely crystalline hafnia", "design": {"dopant": "Al", "codopant": "Te", "share": 25}, "added_cations_1e14_per_cm2": {"Al": 5.44, "Te": 1.81}, "method": "Learned potentials made this structure. NEP89 quenched the two films, and PET-MAD relaxed them, and then, with every mass set to 25 u, melted the middle of the stack at 5000 K, held it at 3200 K for 4.5 ps, cooled it to 1400 K in 9 ps and then to 100 K, and relaxed it. r²SCAN at 500 eV (PAW, Γ point, dipole correction) then relaxed it for up to 12 steps, towards 0.12 eV/Å. Atoms tagged 0 stayed where the potentials put them, and those tagged 2 moved as one body. The undoped stacks' and crystalline oxides' values were calculated beforehand in the DFT code, with the same PAW files. A threshold shift is the vacuum step of a blank, which is the same stack with a layer of HfO₂, less this stack's.", "check_against_measurements": "This method missed its check: for six elements, differences between mean shifts were 0.32 V off, where 0.25 was allowed and predicting no change gives 0.44. That supports a large change's direction, and not its size. The other quantities are unchecked. Measured with Al alone, in other stacks: +40 mV for each 10¹⁴/cm² (Suarez-Segovia et al., IEEE Electron Device Letters), and +0.12 V for 0.56 nm of its oxide (Zheng et al., IEEE Transactions on Electron Devices, 2022). No measured shift was compared for Te.", "limits": "There is no silicon channel, gate metal or fixed charge, and the layer was put at the interface by hand. The potentials have no explicit long-range electrostatics. PET-MAD's energies favour large dipoles more than r²SCAN's do, so it probably exaggerates differences between layers. The slab's free faces can set its gap. The melt's height is fixed by an assumed volume for each oxide, which the added thickness mostly repeats.", "note": "This is one small glass. Its step scatters from glass to glass by 0.6 to 1.2 V, depending on the layer, so only the mean of many is a prediction. A state's shares are as the DFT code divides it among the atoms, and another division would give other shares.", "zero_of_the_shifts": "The blank only adds HfO₂ to HfO₂, which should shift nothing, yet its vacuum step lies 0.26 ± 0.05 V from that of the stack with no layer, for an unknown cause. So the zero of these shifts is unsure by about that much, and those from the blank were mostly more negative than the measured ones. This layer's mean shift is negative from the blank and positive from the stack with no layer, so the calculation doesn't show which way it moves a threshold.", "threshold_shift_of_all_cells_V": {"mean": -0.056, "standard_error": 0.079, "cells": 127, "mean_from_the_stack_with_no_layer": 0.21}, "r2SCAN": {"vacuum_step_hafnia_less_silica_eV": -1.973, "slab_gap_eV": 4.256, "highest_filled_state_shares": {"O": 0.94, "Si": 0.0, "Hf": 0.04, "Al": 0.0, "Te": 0.01}, "lowest_empty_state_shares": {"O": 0.39, "Si": 0.0, "Hf": 0.61, "Al": 0.0, "Te": 0.0}, "threshold_shift_V": 0.313, "largest_force_left_eV_per_angstrom": 0.079, "dopants": {"Al": {"effective_coordination_number": 4.08, "oxygen_bond_angstrom": 1.794, "share_of_its_oxygens_on_Si": 0.32, "share_of_its_oxygens_on_Hf": 0.63}, "Te": {"effective_coordination_number": 3.42, "oxygen_bond_angstrom": 1.925, "share_of_its_oxygens_on_Si": 0.0, "share_of_its_oxygens_on_Hf": 0.71}}, "Si_O_Si_bridges": 45, "oxygens_on_one_Si": 6, "O_O_bonds": 0}, "structure_from_the_learned_potentials": {"cell_angstrom": [10.5, 10.5, 29.0], "elements": "O O O O O O Si O O O O Si O Si O O O O O O Si Si O O O Si O O Si Si O O Si O O O Si Si O O O Si O Si O Si O O O O O Si Si Si O O Si Si O Si O Si O Si O O O Si O O O Si O Hf Hf O O Hf O Hf Hf O O Hf O O Hf O O O O O Hf Hf Hf O O O O O O Hf O Hf O O O Hf O Hf O Hf Hf Hf O O Hf O O O O O O Hf O O O O O O O O Hf O O O Hf Hf O O Hf Hf O O O Al O O Al O O Al O O Al Al O Te O O O O O Al Te", "tags": "011100101001001010101011100101000010110010110100011001110010010011011101122211221122222221111111222122221222111221111121211112221121122121222111111111111111111111111", "positions_angstrom": [[5.513, 0.102, 5.632], [0.153, 0.444, 12.356], [10.274, 6.316, 12.085], [6.274, 7.085, 10.416], [1.048, 9.253, 6.395], [4.401, 6.578, 8.52], [4.327, 3.705, 9.76], [0.268, 1.223, 5.591], [5.932, 0.901, 12.882], [9.171, 1.807, 7.577], [7.974, 6.078, 5.463], [4.857, 4.061, 12.109], [6.774, 4.021, 6.441], [9.333, 6.546, 8.204], [8.152, 10.428, 11.973], [2.059, 8.61, 8.709], [9.636, 0.658, 9.9], [5.366, 3.629, 8.522], [9.267, 6.579, 9.787], [2.837, 3.448, 9.082], [5.142, 7.668, 9.445], [8.251, 4.642, 6.241], [4.578, 5.024, 10.768], [8.097, 7.46, 12.139], [2.654, 4.677, 15.643], [6.03, 10.327, 8.646], [4.247, 4.987, 6.478], [6.273, 0.138, 10.216], [10.263, 1.562, 8.729], [2.48, 8.56, 10.279], [8.074, 7.434, 7.65], [4.642, 2.486, 6.224], [9.298, 1.867, 5.957], [9.106, 3.44, 5.519], [9.976, 8.794, 10.949], [2.879, 0.58, 6.131], [6.531, 10.38, 11.83], [1.319, 6.005, 11.84], [4.71, 0.629, 8.105], [7.489, 8.835, 5.536], [2.693, 1.896, 16.305], [4.408, 0.924, 6.515], [1.919, 7.199, 10.948], [1.739, 0.677, 12.013], [7.22, 0.104, 7.592], [3.016, 5.525, 14.269], [5.75, 8.758, 8.409], [9.016, 5.047, 7.63], [2.831, 7.26, 6.575], [1.843, 1.998, 11.1], [2.144, 9.895, 11.105], [1.318, 0.357, 6.511], [1.547, 7.996, 7.302], [1.599, 3.271, 10.159], [1.818, 6.07, 13.382], [1.519, 4.587, 11.102], [7.268, 7.373, 6.216], [4.265, 6.544, 6.898], [5.982, 8.915, 12.297], [5.257, 3.793, 6.91], [1.049, 0.831, 8.048], [6.501, 7.406, 11.996], [5.643, 7.14, 6.256], [7.098, 10.354, 5.98], [4.538, 2.745, 11.094], [4.077, 8.44, 10.364], [0.276, 7.023, 7.584], [9.59, 10.337, 11.292], [4.032, 6.731, 14.716], [0.242, 2.998, 9.33], [8.124, 0.929, 5.319], [9.379, 7.312, 11.216], [3.282, 9.943, 15.679], [0.464, 1.81, 23.251], [0.465, 7.064, 23.249], [5.718, 2.963, 23.672], [9.436, 7.056, 15.568], [5.577, 5.2, 18.091], [9.219, 8.214, 23.673], [9.216, 9.649, 22.145], [0.466, 2.827, 19.576], [9.74, 9.239, 19.869], [2.21, 8.212, 23.675], [7.464, 7.066, 23.254], [7.464, 0.56, 21.664], [3.964, 0.56, 21.662], [2.215, 4.398, 22.152], [5.715, 8.214, 23.681], [9.215, 5.772, 23.622], [5.486, 3.788, 19.927], [4.074, 6.718, 17.569], [3.804, 9.201, 18.077], [9.538, 0.001, 18.23], [4.405, 8.315, 16.192], [7.504, 2.828, 19.639], [0.233, 6.761, 18.033], [7.468, 3.286, 21.857], [3.965, 5.811, 21.667], [0.468, 5.803, 21.669], [5.568, 9.197, 20.052], [0.466, 3.277, 21.86], [3.964, 7.062, 23.253], [5.712, 0.522, 23.619], [2.214, 9.647, 22.144], [5.871, 9.566, 16.646], [0.465, 8.527, 21.85], [2.218, 5.77, 23.623], [5.716, 4.403, 22.148], [0.81, 9.54, 17.342], [5.717, 10.439, 18.401], [2.317, 3.404, 20.104], [5.714, 9.651, 22.15], [9.219, 4.401, 22.151], [7.455, 7.845, 19.624], [3.955, 1.264, 18.785], [9.064, 4.349, 16.375], [2.003, 5.785, 17.514], [7.558, 2.293, 14.993], [2.213, 2.959, 23.68], [9.293, 4.108, 19.983], [3.965, 3.285, 21.863], [7.719, 6.876, 17.785], [3.905, 3.944, 17.905], [3.863, 7.839, 19.615], [1.782, 7.284, 16.139], [9.214, 0.52, 23.617], [3.966, 8.534, 21.864], [0.464, 0.553, 21.666], [7.612, 9.632, 18.687], [0.644, 4.253, 18.124], [7.464, 5.812, 21.669], [2.318, 6.468, 19.424], [2.494, 0.347, 17.627], [9.215, 2.962, 23.677], [5.713, 5.772, 23.622], [6.598, 1.676, 18.399], [7.465, 1.816, 23.247], [0.508, 7.584, 19.896], [7.464, 8.534, 21.863], [2.214, 0.517, 23.616], [3.964, 1.812, 23.248], [9.235, 5.338, 18.208], [9.106, 6.741, 19.928], [2.162, 8.926, 20.103], [6.17, 3.695, 12.954], [5.706, 5.982, 14.682], [5.433, 4.725, 15.983], [5.953, 6.28, 12.981], [3.915, 2.938, 19.472], [6.373, 7.369, 15.536], [7.384, 4.356, 18.346], [3.939, 3.416, 16.129], [5.72, 6.701, 19.518], [9.517, 1.519, 16.785], [6.173, 2.249, 13.929], [7.925, 7.804, 16.277], [8.973, 9.252, 16.543], [9.313, 2.757, 15.414], [3.792, 4.461, 13.309], [0.999, 1.126, 18.692], [4.706, 2.204, 14.971], [2.545, 0.872, 13.366], [9.14, 1.635, 19.506], [3.362, 1.016, 14.85], [0.242, 8.47, 15.71]]}, "structure_after_r2SCAN": {"cell_angstrom": [10.5, 10.5, 29.0], "elements": "O O O O O O Si O O O O Si O Si O O O O O O Si Si O O O Si O O Si Si O O Si O O O Si Si O O O Si O Si O Si O O O O O Si Si Si O O Si Si O Si O Si O Si O O O Si O O O Si O Hf Hf O O Hf O Hf Hf O O Hf O O Hf O O O O O Hf Hf Hf O O O O O O Hf O Hf O O O Hf O Hf O Hf Hf Hf O O Hf O O O O O O Hf O O O O O O O O Hf O O O Hf Hf O O Hf Hf O O O Al O O Al O O Al O O Al Al O Te O O O O O Al Te", "tags": "011100101001001010101011100101000010110010110100011001110010010011011101122211221122222221111111222122221222111221111121211112221121122121222111111111111111111111111", "positions_angstrom": [[5.513, 0.102, 5.632], [0.182, 0.426, 12.335], [10.366, 6.349, 12.125], [6.334, 7.031, 10.327], [1.048, 9.253, 6.395], [4.401, 6.578, 8.52], [4.331, 3.649, 9.737], [0.268, 1.223, 5.591], [5.913, 0.755, 12.848], [9.171, 1.807, 7.577], [7.974, 6.078, 5.463], [4.971, 3.911, 12.022], [6.774, 4.021, 6.441], [9.333, 6.546, 8.204], [8.179, 10.361, 11.975], [2.059, 8.61, 8.709], [9.635, 0.656, 9.9], [5.366, 3.629, 8.522], [9.326, 6.539, 9.794], [2.837, 3.448, 9.082], [5.166, 7.656, 9.426], [8.251, 4.642, 6.241], [4.622, 4.937, 10.757], [8.159, 7.411, 12.107], [2.824, 4.464, 15.496], [6.03, 10.327, 8.646], [4.247, 4.987, 6.478], [6.306, 0.088, 10.212], [10.263, 1.562, 8.729], [2.519, 8.531, 10.256], [8.074, 7.434, 7.65], [4.642, 2.486, 6.224], [9.298, 1.867, 5.957], [9.106, 3.44, 5.519], [10.019, 8.78, 10.922], [2.879, 0.58, 6.131], [6.562, 10.263, 11.8], [1.383, 5.976, 11.805], [4.71, 0.629, 8.105], [7.489, 8.835, 5.536], [2.868, 1.671, 16.154], [4.408, 0.924, 6.515], [1.972, 7.153, 10.898], [1.766, 0.65, 11.96], [7.22, 0.104, 7.592], [3.175, 5.34, 14.14], [5.75, 8.758, 8.409], [9.016, 5.047, 7.63], [2.831, 7.26, 6.575], [1.855, 1.969, 11.052], [2.155, 9.856, 11.077], [1.318, 0.357, 6.511], [1.547, 7.996, 7.302], [1.594, 3.252, 10.133], [1.982, 5.97, 13.308], [1.497, 4.554, 11.081], [7.268, 7.373, 6.216], [4.265, 6.544, 6.898], [6.032, 8.786, 12.256], [5.257, 3.793, 6.91], [1.049, 0.831, 8.048], [6.576, 7.295, 11.907], [5.643, 7.14, 6.256], [7.098, 10.354, 5.98], [4.618, 2.627, 11.003], [4.115, 8.416, 10.373], [0.276, 7.023, 7.584], [9.613, 10.314, 11.274], [4.252, 6.493, 14.552], [0.229, 3.002, 9.32], [8.124, 0.929, 5.319], [9.457, 7.291, 11.206], [3.43, 9.723, 15.443], [0.708, 1.382, 22.965], [0.708, 6.637, 22.964], [5.961, 2.535, 23.387], [9.775, 6.806, 15.268], [5.796, 4.929, 17.856], [9.462, 7.786, 23.388], [9.459, 9.222, 21.86], [0.685, 2.532, 19.294], [9.869, 8.906, 19.589], [2.453, 7.784, 23.39], [7.708, 6.638, 22.968], [7.708, 0.133, 21.379], [4.207, 0.132, 21.377], [2.458, 3.971, 21.867], [5.958, 7.786, 23.396], [9.458, 5.344, 23.337], [5.732, 3.475, 19.672], [4.315, 6.467, 17.363], [4.038, 8.938, 17.822], [9.743, -0.263, 17.909], [4.58, 8.103, 15.945], [7.736, 2.557, 19.333], [0.468, 6.485, 17.735], [7.712, 2.859, 21.572], [4.208, 5.384, 21.382], [0.711, 5.375, 21.384], [5.834, 8.903, 19.754], [0.71, 2.85, 21.574], [4.208, 6.635, 22.968], [5.955, 0.095, 23.334], [2.457, 9.22, 21.858], [6.004, 9.424, 16.303], [0.708, 8.099, 21.565], [2.461, 5.342, 23.338], [5.96, 3.975, 21.862], [1.02, 9.241, 17.114], [5.944, 10.185, 18.102], [2.538, 3.105, 19.832], [5.958, 9.223, 21.864], [9.462, 3.973, 21.866], [7.77, 7.614, 19.3], [4.182, 0.989, 18.557], [9.323, 4.081, 16.107], [2.241, 5.536, 17.3], [7.793, 2.093, 14.772], [2.456, 2.532, 23.395], [9.518, 3.784, 19.703], [4.208, 2.858, 21.578], [8.09, 6.655, 17.501], [4.107, 3.7, 17.719], [4.13, 7.553, 19.333], [2.1, 7.097, 15.948], [9.457, 0.092, 23.332], [4.209, 8.106, 21.579], [0.708, 0.126, 21.38], [7.833, 9.386, 18.316], [0.882, 3.983, 17.877], [7.707, 5.385, 21.384], [2.548, 6.205, 19.199], [2.711, 0.075, 17.416], [9.458, 2.534, 23.392], [5.956, 5.344, 23.336], [6.806, 1.429, 18.098], [7.708, 1.389, 22.961], [0.736, 7.313, 19.579], [7.707, 8.106, 21.577], [2.457, 0.09, 23.33], [4.207, 1.385, 22.963], [9.485, 5.047, 17.945], [9.371, 6.416, 19.684], [2.405, 8.656, 19.809], [6.296, 3.551, 12.859], [5.922, 5.743, 14.511], [5.627, 4.489, 15.789], [6.073, 6.089, 12.812], [4.145, 2.645, 19.252], [6.635, 7.114, 15.344], [7.618, 4.118, 18.072], [4.087, 3.189, 15.967], [6.023, 6.437, 19.241], [9.768, 1.286, 16.51], [6.33, 2.102, 13.83], [8.251, 7.522, 15.956], [9.234, 9.017, 16.189], [9.559, 2.509, 15.135], [3.885, 4.224, 13.212], [1.2, 0.816, 18.456], [4.893, 2.012, 14.88], [2.613, 0.838, 13.282], [9.348, 1.342, 19.202], [3.556, 0.825, 14.686], [0.541, 8.231, 15.429]]}, "run_times": ["melt and quench of 2 cells with the learned potential PET-MAD, 64 runs (165 atoms): 1,908 to 4,987 s each on 4 vCPUs (AMD EPYC, Intel Xeon).", "r²SCAN relaxation, 128 runs (165 atoms): 108 to 736 s each on 16 vCPUs (AMD EPYC, Intel Xeon).", "HSE06 single point, 4 runs (165 atoms): 373 to 729 s each on 16 vCPUs (AMD EPYC, Intel Xeon)."]}